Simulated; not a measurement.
{"material": "amorphous SiO₂/largely crystalline HfO₂ with an oxide layer of Pr", "family": "dipole layers between amorphous silica and largely crystalline hafnia", "design": {"dopant": "Pr", "codopant": null, "share": 50}, "added_cations_1e14_per_cm2": {"Pr": 7.26}, "method": "Learned potentials made this structure. NEP89 quenched the two films, and PET-MAD relaxed them, and then, with every mass set to 25 u, melted the middle of the stack at 5000 K, held it at 3200 K for 4.5 ps, cooled it to 1400 K in 9 ps and then to 100 K, and relaxed it. r²SCAN in our DFT code at 500 eV (PAW, Γ point, dipole correction) then relaxed it for up to 12 steps, towards 0.12 eV/Å. Atoms tagged 0 stayed where the potentials put them, and those tagged 2 moved as one body. The undoped stacks' and crystalline oxides' values were calculated beforehand in our DFT code, with the same PAW files. A threshold shift is the vacuum step of a blank, which is the same stack with a layer of HfO₂, less this stack's. The learned potential is poor for open 4f shells, so it melted La in place of Pr, and only the DFT relaxation tells the two apart. There Pr is trivalent, with its 4f electrons held in the core, so their levels are left out of the gap.", "check_against_measurements": "This method missed its check: for six elements, differences between mean shifts were 0.32 V off, where 0.25 was allowed and predicting no change gives 0.44. That supports a large change's direction, and not its size. The other quantities are unchecked. No measured shift was compared for Pr.", "limits": "There is no silicon channel, gate metal or fixed charge, and the layer was put at the interface by hand. The potentials have no explicit long-range electrostatics. PET-MAD's energies favour large dipoles more than r²SCAN's do, so it probably exaggerates differences between layers. The slab's free faces can set its gap. The melt's height is fixed by an assumed volume for each oxide, which the added thickness mostly repeats.", "note": "This is one small glass. Its step scatters from glass to glass by 0.6 to 1.2 V, depending on the layer, so only the mean of many is a prediction. A state's shares are as our DFT code divides it among the atoms, and another division would give other shares.", "caution": "Some of these results are doubtful; see the notes after them.", "zero_of_the_shifts": "The blank only adds HfO₂ to HfO₂, which should shift nothing, yet its vacuum step lies 0.26 ± 0.05 V from that of the stack with no layer, for an unknown cause. So the zero of these shifts is unsure by about that much, and those from the blank were mostly more negative than the measured ones.", "threshold_shift_of_all_cells_V": {"mean": -0.682, "standard_error": 0.071, "cells": 128, "mean_from_the_stack_with_no_layer": -0.417}, "r2SCAN": {"vacuum_step_hafnia_less_silica_eV": -1.334, "slab_gap_eV": 3.685, "highest_filled_state_shares": {"O": 0.94, "Si": 0.0, "Hf": 0.05, "Pr": 0.0}, "lowest_empty_state_shares": {"O": 0.44, "Si": 0.0, "Hf": 0.28, "Pr": 0.28}, "threshold_shift_V": 0.243, "largest_force_left_eV_per_angstrom": 0.113, "dopants": {"Pr": {"effective_coordination_number": 5.44, "oxygen_bond_angstrom": 2.4, "share_of_its_oxygens_on_Si": 0.52, "share_of_its_oxygens_on_Hf": 0.48}}, "Si_O_Si_bridges": 40, "oxygens_on_one_Si": 16, "O_O_bonds": 0}, "structure_from_the_learned_potentials": {"cell_angstrom": [10.5, 10.5, 30.0], "elements": "O O O Si O O Si Si O O O O O O Si O O Si Si O O O Si O O Si Si Si Si O O O Si Si O O O O O O O O O Si O Si O O O O O O Si Si Si O Si O Si O Si O O Si O Si Si O O O O O O O Hf Hf O O O Hf O O O Hf O Hf Hf O O O O Hf O Hf O O Hf O Hf O Hf O O Hf O Hf O O O O O O Hf O O O O Hf Hf Hf O O O O O Hf O Hf O O O Hf Hf Hf O O Hf O Hf O O O O O O Pr O Pr Pr O O O O Pr O O O O Pr Pr Pr Pr O O", "tags": "01010100010011000111100111110000001010000111001100110011100000001111001121211112211112222111111121111222212212222111221122211112121121122122112111111111111111111111", "positions_angstrom": [[1.491, 1.993, 9.054], [2.118, 4.515, 10.277], [9.067, 2.102, 5.549], [6.248, 5.989, 15.325], [9.126, 8.83, 7.706], [1.235, 0.396, 11.41], [10.117, 4.784, 8.43], [3.852, 3.66, 6.718], [1.049, 8.034, 7.773], [5.107, 8.506, 10.393], [8.272, 7.332, 5.706], [5.706, 0.946, 8.276], [7.109, 1.887, 10.253], [0.186, 10.21, 9.186], [5.2, 6.271, 7.332], [8.322, 10.027, 5.511], [3.523, 3.583, 8.278], [0.603, 1.028, 10.024], [0.922, 7.199, 13.194], [1.822, 6.186, 12.353], [9.471, 9.472, 11.846], [2.605, 4.09, 5.805], [10.39, 8.672, 8.709], [4.238, 10.417, 14.498], [9.854, 6.983, 12.565], [9.659, 3.533, 11.248], [9.239, 7.914, 11.354], [2.769, 5.808, 11.081], [1.323, 4.971, 6.18], [8.034, 4.657, 5.902], [4.728, 7.453, 6.326], [4.507, 6.543, 8.78], [7.152, 0.854, 9.027], [3.943, 8.838, 6.622], [2.713, 7.292, 10.306], [4.949, 4.838, 6.628], [9.888, 4.599, 10.025], [9.481, 3.463, 7.726], [6.614, 1.457, 5.83], [8.233, 0.871, 7.808], [0.058, 4.29, 5.44], [7.662, 7.657, 11.099], [1.024, 6.748, 14.716], [3.94, 7.887, 9.442], [1.112, 4.947, 7.808], [1.286, 8.006, 6.16], [0.07, 3.755, 12.576], [3.727, 2.448, 10.58], [4.82, 10.1, 6.195], [6.773, 6.34, 7.593], [8.172, 3.615, 11.953], [10.106, 7.741, 10.002], [9.26, 3.594, 6.109], [5.319, 1.043, 6.685], [2.691, 3.115, 9.578], [6.442, 5.779, 16.957], [4.459, 1.517, 14.121], [9.29, 6.03, 7.791], [9.034, 8.709, 6.082], [0.013, 8.662, 5.432], [8.076, 6.075, 6.709], [2.578, 8.879, 5.772], [1.52, 6.485, 5.683], [8.101, 0.973, 6.185], [7.3, 9.886, 9.784], [6.587, 8.91, 10.873], [0.355, 10.113, 12.536], [9.88, 1.979, 10.648], [3.565, 8.89, 8.201], [4.25, 2.17, 6.289], [3.154, 2.218, 13.5], [10.188, 0.668, 13.562], [6.919, 5.39, 23.861], [6.924, 8.647, 16.842], [4.206, 5.627, 23.961], [4.526, 6.929, 20.41], [9.502, 2.656, 19.37], [0.062, 7.616, 20.731], [4.242, 5.39, 19.199], [4.323, 1.725, 24.001], [8.23, 0.276, 24.003], [8.214, 8.287, 19.024], [6.731, 3.567, 20.452], [8.838, 6.76, 20.16], [7.426, 3.157, 17.827], [6.988, 7.318, 23.175], [1.424, 3.583, 22.392], [5.285, 7.34, 24.394], [0.004, 3.508, 23.98], [1.628, 10.432, 20.343], [9.75, 5.585, 16.393], [0.824, 1.748, 19.455], [2.263, 5.353, 17.255], [0.678, 8.837, 19.242], [8.303, 1.441, 21.642], [5.074, 6.999, 14.943], [9.581, 9.098, 23.796], [6.528, 6.386, 20.054], [1.055, 6.789, 16.74], [8.472, 5.36, 18.715], [7.727, 1.905, 19.758], [8.047, 8.076, 24.568], [8.334, 6.2, 22.03], [9.197, 5.127, 23.555], [5.714, 1.974, 22.568], [6.169, 1.768, 16.835], [2.737, 2.134, 22.919], [4.917, 5.414, 22.146], [10.305, 7.123, 18.326], [2.352, 5.04, 23.398], [3.001, 0.017, 24.16], [8.506, 9.031, 22.086], [6.408, 3.896, 22.413], [9.425, 3.025, 15.683], [3.547, 9.891, 21.889], [6.416, 0.323, 20.349], [10.28, 6.787, 24.041], [4.196, 8.954, 23.63], [6.252, 4.788, 18.72], [6.571, 9.422, 18.637], [4.654, 3.675, 24.475], [5.514, 0.035, 24.121], [8.042, 3.314, 23.459], [4.884, 3.186, 18.179], [1.18, 0.92, 15.818], [9.477, 3.863, 17.525], [2.109, 3.391, 20.332], [9.408, 1.819, 23.338], [6.54, 4.643, 14.478], [0.229, 0.37, 23.948], [10.432, 0.069, 18.51], [2.925, 3.86, 18.47], [6.85, 0.134, 22.495], [8.471, 7.246, 17.034], [2.726, 7.045, 21.124], [2.9, 7.368, 23.856], [1.71, 0.238, 22.427], [4.823, 8.654, 19.387], [1.316, 6.845, 22.649], [5.821, 8.789, 22.228], [0.41, 1.824, 21.726], [0.102, 5.109, 21.974], [0.858, 8.814, 22.764], [7.192, 0.764, 15.395], [4.245, 5.411, 11.535], [7.867, 1.114, 12.404], [9.74, 8.482, 16.202], [8.812, 4.897, 14.101], [5.429, 3.515, 11.505], [6.566, 9.627, 12.321], [1.937, 8.465, 17.685], [0.87, 3.257, 17.897], [5.742, 1.815, 13.152], [6.114, 9.006, 14.623], [7.689, 6.856, 15.039], [7.662, 0.647, 18.122], [1.175, 8.817, 13.076], [4.61, 2.141, 15.637], [1.172, 2.651, 14.37], [4.077, 0.51, 20.001], [2.948, 10.446, 16.578], [9.434, 0.268, 16.253], [2.653, 1.594, 18.44], [5.132, 0.258, 17.716]]}, "structure_after_r2SCAN": {"cell_angstrom": [10.5, 10.5, 30.0], "elements": "O O O Si O O Si Si O O O O O O Si O O Si Si O O O Si O O Si Si Si Si O O O Si Si O O O O O O O O O Si O Si O O O O O O Si Si Si O Si O Si O Si O O Si O Si Si O O O O O O O Hf Hf O O O Hf O O O Hf O Hf Hf O O O O Hf O Hf O O Hf O Hf O Hf O O Hf O Hf O O O O O O Hf O O O O Hf Hf Hf O O O O O Hf O Hf O O O Hf Hf Hf O O Hf O Hf O O O O O O Pr O Pr Pr O O O O Pr O O O O Pr Pr Pr Pr O O", "tags": "01010100010011000111100111110000001010000111001100110011100000001111001121211112211112222111111121111222212212222111221122211112121121122122112111111111111111111111", "positions_angstrom": [[1.491, 1.993, 9.054], [2.112, 4.48, 10.249], [9.067, 2.102, 5.549], [6.29, 5.965, 15.118], [9.126, 8.83, 7.706], [1.225, 0.413, 11.387], [10.117, 4.784, 8.43], [3.852, 3.66, 6.718], [1.049, 8.034, 7.773], [5.099, 8.502, 10.392], [8.272, 7.332, 5.706], [5.706, 0.946, 8.276], [7.11, 1.875, 10.254], [0.186, 10.206, 9.176], [5.2, 6.271, 7.332], [8.322, 10.027, 5.511], [3.523, 3.583, 8.278], [0.593, 1.032, 10.0], [0.933, 7.177, 13.076], [1.801, 6.147, 12.246], [9.437, 9.46, 11.797], [2.605, 4.09, 5.805], [10.39, 8.672, 8.709], [4.232, 10.4, 14.32], [9.84, 6.957, 12.517], [9.635, 3.509, 11.202], [9.218, 7.895, 11.312], [2.786, 5.779, 11.012], [1.323, 4.971, 6.18], [8.034, 4.657, 5.902], [4.728, 7.453, 6.326], [4.507, 6.543, 8.78], [7.152, 0.854, 9.027], [3.943, 8.838, 6.622], [2.696, 7.279, 10.261], [4.949, 4.838, 6.628], [9.863, 4.608, 10.017], [9.481, 3.463, 7.726], [6.614, 1.457, 5.83], [8.233, 0.871, 7.808], [0.058, 4.29, 5.44], [7.65, 7.627, 11.028], [1.124, 6.728, 14.58], [3.936, 7.888, 9.436], [1.112, 4.947, 7.808], [1.286, 8.006, 6.16], [0.055, 3.749, 12.512], [3.759, 2.413, 10.548], [4.82, 10.1, 6.195], [6.773, 6.34, 7.593], [8.154, 3.6, 11.91], [10.116, 7.723, 9.986], [9.26, 3.594, 6.109], [5.319, 1.043, 6.685], [2.711, 3.087, 9.577], [6.577, 5.759, 16.742], [4.451, 1.509, 13.963], [9.29, 6.03, 7.791], [9.034, 8.709, 6.082], [0.013, 8.662, 5.432], [8.076, 6.075, 6.709], [2.578, 8.879, 5.772], [1.52, 6.485, 5.683], [8.101, 0.973, 6.185], [7.295, 9.861, 9.721], [6.595, 8.902, 10.82], [0.332, 10.088, 12.464], [9.853, 1.963, 10.613], [3.565, 8.89, 8.201], [4.25, 2.17, 6.289], [3.158, 2.241, 13.391], [10.165, 0.632, 13.506], [7.079, 5.359, 23.594], [7.064, 8.675, 16.573], [4.367, 5.596, 23.694], [4.671, 6.91, 20.136], [9.652, 2.614, 19.113], [0.201, 7.584, 20.506], [4.383, 5.365, 18.928], [4.484, 1.693, 23.733], [8.391, 0.244, 23.736], [8.282, 8.237, 18.764], [6.908, 3.544, 20.205], [8.984, 6.742, 19.897], [7.558, 3.133, 17.583], [7.149, 7.286, 22.907], [1.585, 3.552, 22.124], [5.446, 7.309, 24.127], [0.165, 3.476, 23.713], [1.827, 10.407, 20.074], [9.841, 5.561, 16.179], [0.962, 1.701, 19.192], [2.365, 5.327, 17.062], [0.863, 8.805, 19.047], [8.462, 1.409, 21.369], [5.078, 6.951, 14.81], [9.742, 9.066, 23.529], [6.657, 6.362, 19.822], [1.165, 6.766, 16.559], [8.602, 5.318, 18.49], [7.875, 1.88, 19.498], [8.208, 8.044, 24.3], [8.494, 6.169, 21.763], [9.358, 5.096, 23.287], [5.874, 1.942, 22.3], [6.304, 1.749, 16.578], [2.898, 2.102, 22.652], [5.078, 5.383, 21.879], [10.41, 7.12, 18.124], [2.513, 5.008, 23.131], [3.162, -0.015, 23.893], [8.666, 9.0, 21.818], [6.569, 3.864, 22.145], [9.482, 3.015, 15.472], [3.72, 9.888, 21.632], [6.568, 0.308, 20.08], [10.441, 6.756, 23.773], [4.357, 8.923, 23.363], [6.391, 4.757, 18.496], [6.692, 9.407, 18.379], [4.815, 3.643, 24.208], [5.675, 0.004, 23.853], [8.202, 3.283, 23.192], [5.045, 3.125, 17.993], [1.206, 0.823, 15.663], [9.602, 3.839, 17.306], [2.268, 3.347, 20.072], [9.569, 1.788, 23.07], [6.554, 4.61, 14.275], [0.39, 0.338, 23.681], [10.538, 0.006, 18.323], [3.068, 3.816, 18.222], [7.011, 0.103, 22.228], [8.558, 7.213, 16.794], [2.863, 7.031, 20.838], [3.06, 7.336, 23.589], [1.871, 0.206, 22.16], [4.942, 8.661, 19.127], [1.477, 6.813, 22.382], [5.982, 8.757, 21.96], [0.564, 1.789, 21.455], [0.265, 5.069, 21.699], [1.019, 8.782, 22.496], [7.298, 0.759, 15.078], [4.267, 5.413, 11.452], [7.875, 1.107, 12.461], [9.846, 8.412, 15.959], [8.852, 4.877, 13.965], [5.498, 3.52, 11.423], [6.613, 9.615, 12.27], [2.075, 8.445, 17.452], [1.011, 3.201, 17.628], [5.722, 1.814, 12.998], [6.07, 8.966, 14.457], [7.71, 6.844, 14.797], [7.792, 0.629, 17.841], [1.18, 8.794, 12.953], [4.674, 2.1, 15.483], [1.147, 2.571, 14.239], [4.246, 0.498, 19.733], [3.04, 10.416, 16.407], [9.505, 0.168, 16.068], [2.798, 1.554, 18.179], [5.266, 0.227, 17.452]]}, "notes_on_the_results": {"known_limit": "Where our DFT code holds a lanthanide's 4f shell in the core, it uses pslibrary's PAW files with an added f projector. That projector was set by agreement with VASP, so a repeat in VASP isn't wholly independent. "}, "run_times": ["melt and quench of 2 cells with the learned potential PET-MAD, 64 runs (164 atoms): 1,977 to 4,476 s each on 4 vCPUs (AMD EPYC, Intel Xeon).", "r²SCAN relaxation in our DFT code, 128 runs (164 atoms): 141 to 1,120 s each on 16 vCPUs (AMD EPYC, Intel Xeon).", "HSE06 single point in our DFT code, 4 runs (164 atoms): 504 to 854 s each on 16 vCPUs (AMD EPYC, Intel Xeon)."]}